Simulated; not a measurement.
{"material": "Fm-3m PrH₂(111) on I4/mcm Ta₂Ni(211)", "family": "joints between two conductors", "design": {"substrate": "Ta2Ni", "film": "PrH2", "fit": 1}, "method": "One abrupt interface between two stoichiometric slabs in vacuum, at 0 K, with the film strained to the substrate. Indices are on the axes of each space group's standard setting. Each crystal was relaxed beforehand in r²SCAN+rVV10 in VASP. The learned potential PET-MAD ranked its faces and endings, and with D3 chose the arrangement, and but for magnetic metals and some other magnets set the film's thinning and inner displacements and each slab's far face, which DFT holds as they are. r²SCAN+rVV10 in our DFT code (PAW, 480 eV, dipole correction) relaxed up to 6 Å on each side of the interface, and the same atoms of each slab alone, for up to three pairs of endings. The values are those of the pair with the highest work of separation less the cost of its two cuts, which is the potential's less what the bare slabs gain in DFT.", "check_against_measurements": {"summary": "The works were compared with published values for 30 pairs. The 6 pairs of solid elements, whose values rest on estimated surface energies, were 0.27 J/m² off (root mean square), but the 24 of a metal on a carbide, nitride or boride, mostly measured as liquid drops and then raised by 28% (the median by which the solid metals' calculated surface energies exceed their liquids' measured surface tensions), were 1.3 J/m² too high on average, and their differences hardly beat predicting none (1.15 against 1.26 J/m²). The work functions of 41 faces, nearly all of elements, were 0.31 eV off, and 0.11 eV too low on average. Works between other compounds, and the distance, are unchecked. About a fifth of the library was added after this comparison: most of its magnets, ordered alloys and semimetals, every crystal of over 24 atoms, and those with Pr, Nd or a noble gas.", "properties": {"work of separation": {"bar": "missed, with an error in a change of 1.18 J/m², against a bar of 0.45 and 1.44 for predicting no change", "least_change_taken_as_resolved": "1.45 J/m²"}, "contact potential": {"bar": "missed, with an error in a change of 0.41 eV, against a bar of 0.30 and 0.82 for predicting no change", "least_change_taken_as_resolved": "0.45 eV"}}}, "warnings": ["The 4f electrons of Pr are held in the core, as for a trivalent atom, by pslibrary's PAW files with an added f projector that was set by agreement with VASP.", "Nothing tests how far the two crystals would react in time, or whether this interface could be grown. Other faces, endings or oxygen contents can give very different values."], "caution": "Some of these results are doubtful; see the notes after them.", "substrate": {"formula": "Ta2Ni", "space_group": "I4/mcm", "lattice_lengths_A": [6.167, 6.167, 4.831], "face": "(211)", "cells_in_the_ending": 1, "outer_planes_before_relaxing": "TaNi, Ta₂ at 0.6 Å, TaNi at 1.1 Å, TaNi at 2.5 Å", "on_the_relaxed_bare_face": "each element's outermost atom lies at a depth of 0.0 Å for Ni and 0.3 Å for Ta", "bare_work_function_eV": 4.56}, "film": {"formula": "PrH2", "space_group": "Fm-3m", "lattice_lengths_A": [5.542, 5.542, 5.542], "face": "(111)", "cells_in_the_ending": 1, "outer_planes_before_relaxing": "H, Pr at 0.8 Å, H at 1.6 Å", "on_the_relaxed_bare_face": "each element's outermost atom lies at a depth of 0.0 Å for H and 1.0 Å for Pr", "note": "The lattice lengths are the unstrained crystal's, and the bare levels the strained film's.", "bare_work_function_eV": 2.97}, "fit": "6 cells of PrH₂(111) on 2 of Ta₂Ni(211), with [10-1] along [01-1], in 76.7 Å² and 132 atoms; the film is strained by +0.0% and −3.9% in the plane and +1.0% along its normal", "values": {"work_of_separation_J_per_m2": 2.48, "shortest_distance_across_A": 1.65, "contact_potential_eV": -1.58}, "standard_errors": {}, "definitions": {"work_of_separation_J_per_m2": "The energy to part the interface into two relaxed slabs, with the film still strained.", "shortest_distance_across_A": "The shortest distance between an atom of the substrate and one of the film.", "contact_potential_eV": "The film's work function less the substrate's, on the bare faces that join."}, "search": ["the learned potential PET-MAD, with D3's dispersion, relaxed 48 placings of 3 pairs of endings, and has a work of separation of 2.60 J/m² for this one", "Ta₂Ni ends, before relaxing and in one cell of its face, in TaNi, Ta₂ at 0.6 Å, TaNi at 1.1 Å, TaNi at 2.5 Å", "PrH₂ ends, before relaxing and in one cell of its face, in H, Pr at 0.8 Å, H at 1.6 Å", "the potential has no spin, and was given La in place of Pr"], "other_endings": ["in the same DFT with Ta₂Ni ending in Ta, Ta₂ at 0.4 Å, TaNi at 0.9 Å, TaNi at 2.3 Å, which ranks 0.13 J/m² behind: contact potential −1.32 eV and work of separation 2.56 J/m², with a bare work function of 4.29 eV for Ta₂Ni and H–Ta nearest across (its joined cell's furthest atom, of H, moved 0.70 Å)", "in the same DFT with Ta₂Ni ending in Ni, TaNi at 1.3 Å, Ta₂ at 1.8 Å, TaNi at 2.3 Å, which ranks 0.38 J/m² behind: contact potential −1.35 eV and work of separation 2.31 J/m², with a bare work function of 4.32 eV for Ta₂Ni and H–Ni nearest across (its joined cell's furthest atom, of H, moved 1.52 Å; less sure, for a rearranged joined cell)"], "bonding": "shortest distance across 1.65 Å (H–Ni, the film's atom first); contacts within 1.17 times their covalent radii and 0.7 Å of both atoms' shortest: H–Ni 2.6 per nm² at 1.65–1.73 Å, H–Ta 6.5 per nm² at 1.95–2.14 Å, Pr–Ta 5.2 per nm² at 3.17–3.62 Å, Pr–Ni 1.3 per nm² at 3.33 Å", "structure": {"cell_A": [[-1.473, 7.694, 0.0], [-9.97, 0.0, 0.0], [0.0, 0.0, 38.4]], "symbols": "Ni Ta Ta Ta Ta Ni Ni Ta Ta Ta Ta Ni Ni Ta Ta Ta Ta Ni Ni Ta Ta Ta Ta Ni Ni Ta Ta Ta Ta Ni Ni Ta Ta Ta Ta Ni Ni Ta Ta Ta Ta Ni Ni Ta Ta Ta Ta Ni Ni Ta Ta Ta Ta Ni Ni Ta Ta Ta Ta Ni H Pr H H Pr H H Pr H H Pr H H Pr H H Pr H H Pr H H Pr H H Pr H H Pr H H Pr H H Pr H H Pr H H Pr H H Pr H H Pr H H Pr H H Pr H H Pr H H Pr H H Pr H H Pr H H Pr H H Pr H", "substrate_atoms": 60, "positions_from_the_learned_potential_A": [[-0.81, 1.24, 7.27], [-3.35, 4.66, 7.64], [-6.06, 6.68, 7.92], [-3.35, 1.68, 7.98], [-0.93, 3.6, 8.3], [-3.58, 7.12, 8.3], [-4.68, 5.39, 9.64], [-0.8, 1.19, 9.81], [-3.35, 3.16, 10.19], [-2.21, 5.83, 10.26], [-3.34, 0.11, 10.58], [-0.87, 3.63, 10.82], [-2.05, 1.88, 12.01], [-4.59, 5.41, 12.21], [-2.21, 7.38, 12.54], [-4.55, 2.33, 12.65], [-2.17, 4.3, 12.98], [-3.23, 0.14, 13.18], [-5.89, 6.08, 14.33], [-1.95, 1.92, 14.62], [-4.54, 3.87, 14.9], [-3.38, 6.53, 14.99], [-4.51, 0.84, 15.33], [-2.05, 4.31, 15.59], [-3.21, 2.54, 16.87], [-5.79, 6.13, 16.78], [-2.03, 0.32, 17.27], [-0.69, 3.07, 17.44], [-3.42, 4.93, 17.56], [-4.51, 0.78, 18.03], [-5.79, 1.24, 7.27], [-8.34, 4.66, 7.64], [-11.04, 6.68, 7.92], [-8.34, 1.68, 7.98], [-5.91, 3.6, 8.3], [-8.57, 7.12, 8.3], [-9.66, 5.39, 9.64], [-5.78, 1.19, 9.81], [-8.34, 3.16, 10.19], [-7.19, 5.83, 10.26], [-8.33, 0.11, 10.58], [-5.86, 3.63, 10.82], [-7.03, 1.88, 12.01], [-9.58, 5.41, 12.21], [-7.19, 7.38, 12.54], [-9.54, 2.33, 12.65], [-7.17, 4.3, 12.95], [-8.23, 0.14, 13.19], [-10.87, 6.08, 14.41], [-6.96, 1.91, 14.6], [-9.56, 3.87, 14.94], [-8.4, 6.55, 14.99], [-9.51, 0.82, 15.39], [-7.08, 4.32, 15.52], [-8.19, 2.63, 16.89], [-10.82, 6.16, 17.08], [-6.85, 0.44, 17.18], [-5.73, 3.14, 17.31], [-8.3, 5.12, 17.57], [-9.35, 0.83, 18.06], [-2.9, 6.59, 31.13], [-4.33, 2.3, 30.13], [-2.92, 0.58, 29.3], [-4.34, 2.29, 27.8], [-2.94, 0.57, 26.87], [-3.01, 6.54, 25.97], [-2.95, 0.58, 24.44], [-3.03, 6.53, 23.55], [-4.44, 2.27, 22.71], [-3.13, 6.53, 21.11], [-5.32, 6.09, 20.04], [-3.11, 0.53, 19.06], [-9.3, 5.3, 31.13], [-0.76, 1.02, 30.13], [-10.79, 6.99, 29.3], [-0.77, 1.01, 27.8], [-10.81, 6.98, 26.87], [-9.41, 5.26, 25.97], [-10.83, 6.97, 24.44], [-9.41, 5.24, 23.56], [-0.88, 0.97, 22.75], [-9.3, 5.19, 21.16], [-1.51, 4.92, 20.28], [-10.86, 7.08, 18.98], [-5.73, 4.02, 31.13], [-8.63, 7.43, 30.13], [-7.22, 5.71, 29.3], [-8.65, 7.42, 27.8], [-7.24, 5.7, 26.87], [-5.84, 3.97, 25.97], [-7.25, 5.71, 24.44], [-5.86, 3.98, 23.55], [-8.74, 7.36, 22.7], [-5.93, 4.04, 21.1], [-8.05, 3.28, 20.16], [-7.66, 5.46, 19.36], [-2.16, 2.74, 31.13], [-5.06, 6.15, 30.13], [-3.65, 4.42, 29.3], [-5.08, 6.14, 27.8], [-3.67, 4.42, 26.87], [-2.27, 2.69, 25.97], [-3.71, 4.42, 24.44], [-2.28, 2.71, 23.57], [-5.2, 6.09, 22.64], [-2.28, 2.8, 21.15], [-4.44, 2.34, 20.25], [-3.66, 4.55, 19.44], [-8.56, 1.46, 31.13], [-1.5, 4.86, 30.13], [-10.05, 3.14, 29.3], [-1.51, 4.86, 27.8], [-10.08, 3.14, 26.87], [-8.67, 1.41, 25.97], [-10.08, 3.12, 24.44], [-8.68, 1.39, 23.57], [-1.61, 4.83, 22.72], [-8.81, 1.27, 21.19], [-0.96, 0.99, 20.3], [-10.33, 3.1, 19.36], [-4.99, 0.17, 31.13], [-7.9, 3.58, 30.13], [-6.49, 1.86, 29.3], [-7.91, 3.57, 27.8], [-6.51, 1.85, 26.87], [-5.11, 0.13, 25.97], [-6.51, 1.85, 24.44], [-5.1, 0.13, 23.55], [-8.02, 3.52, 22.67], [-5.07, 0.11, 21.14], [-8.74, 7.37, 20.24], [-6.56, 1.78, 21.25]], "relaxed_positions_A": [[-0.81, 1.24, 7.27], [-3.35, 4.66, 7.64], [-6.06, 6.68, 7.92], [-3.35, 1.68, 7.98], [-0.93, 3.6, 8.3], [-3.58, 7.12, 8.3], [-4.68, 5.39, 9.64], [-0.8, 1.19, 9.81], [-3.35, 3.16, 10.19], [-2.21, 5.83, 10.26], [-3.34, 0.11, 10.58], [-0.87, 3.63, 10.82], [-2.05, 1.88, 12.01], [-4.59, 5.41, 12.21], [-2.21, 7.38, 12.54], [-4.55, 2.33, 12.65], [-2.15, 4.3, 12.99], [-3.23, 0.14, 13.2], [-5.87, 6.09, 14.36], [-1.94, 1.92, 14.66], [-4.54, 3.88, 14.94], [-3.36, 6.55, 15.04], [-4.5, 0.86, 15.37], [-2.04, 4.32, 15.62], [-3.21, 2.54, 16.93], [-5.78, 6.13, 16.83], [-1.97, 0.27, 17.37], [-0.7, 3.08, 17.5], [-3.41, 4.95, 17.61], [-4.46, 0.76, 18.04], [-5.79, 1.24, 7.27], [-8.34, 4.66, 7.64], [-11.04, 6.68, 7.92], [-8.34, 1.68, 7.98], [-5.91, 3.6, 8.3], [-8.57, 7.12, 8.3], [-9.66, 5.39, 9.64], [-5.78, 1.19, 9.81], [-8.34, 3.16, 10.19], [-7.19, 5.83, 10.26], [-8.33, 0.11, 10.58], [-5.86, 3.63, 10.82], [-7.03, 1.88, 12.01], [-9.58, 5.41, 12.21], [-7.19, 7.38, 12.54], [-9.54, 2.33, 12.65], [-7.15, 4.31, 12.95], [-8.23, 0.14, 13.19], [-10.86, 6.09, 14.43], [-6.96, 1.93, 14.61], [-9.53, 3.87, 14.96], [-8.39, 6.57, 15.01], [-9.49, 0.84, 15.41], [-7.06, 4.34, 15.53], [-8.21, 2.68, 16.93], [-10.82, 6.2, 17.09], [-6.79, 0.51, 17.24], [-5.75, 3.21, 17.4], [-8.32, 5.19, 17.58], [-9.29, 0.87, 18.07], [-2.88, 6.62, 31.01], [-4.31, 2.33, 30.02], [-2.9, 0.61, 29.19], [-4.32, 2.33, 27.68], [-2.92, 0.61, 26.76], [-2.99, 6.57, 25.86], [-2.94, 0.61, 24.37], [-3.03, 6.57, 23.51], [-4.42, 2.32, 22.7], [-3.11, 6.58, 21.11], [-5.29, 6.1, 20.09], [-3.11, 0.55, 19.1], [-9.28, 5.34, 31.01], [-0.74, 1.05, 30.02], [-10.77, 7.02, 29.19], [-0.75, 1.04, 27.68], [-10.79, 7.02, 26.76], [-9.39, 5.29, 25.86], [-10.82, 6.99, 24.37], [-9.41, 5.26, 23.51], [-0.88, 1.0, 22.74], [-9.31, 5.24, 21.14], [-1.51, 5.0, 20.27], [-10.86, 7.19, 18.99], [-5.71, 4.06, 31.01], [-8.61, 7.46, 30.02], [-7.2, 5.74, 29.19], [-8.63, 7.46, 27.68], [-7.22, 5.74, 26.76], [-5.82, 4.01, 25.86], [-7.25, 5.74, 24.35], [-5.86, 4.03, 23.52], [-8.72, 7.37, 22.68], [-5.91, 4.07, 21.08], [-8.04, 3.33, 20.19], [-7.65, 5.49, 19.4], [-2.14, 2.77, 31.01], [-5.04, 6.18, 30.02], [-3.63, 4.46, 29.19], [-5.06, 6.17, 27.68], [-3.65, 4.45, 26.76], [-2.25, 2.73, 25.86], [-3.69, 4.45, 24.36], [-2.27, 2.74, 23.54], [-5.19, 6.12, 22.61], [-2.27, 2.86, 21.13], [-4.43, 2.37, 20.3], [-3.65, 4.55, 19.5], [-8.54, 1.49, 31.01], [-1.48, 4.9, 30.02], [-10.04, 3.18, 29.19], [-1.49, 4.89, 27.68], [-10.06, 3.17, 26.76], [-8.65, 1.44, 25.86], [-10.06, 3.14, 24.37], [-8.68, 1.41, 23.51], [-1.61, 4.86, 22.69], [-8.82, 1.3, 21.15], [-0.98, 1.03, 20.35], [-10.34, 3.15, 19.43], [-4.97, 0.21, 31.01], [-7.88, 3.62, 30.02], [-6.47, 1.89, 29.19], [-7.89, 3.61, 27.68], [-6.49, 1.89, 26.76], [-5.09, 0.16, 25.86], [-6.51, 1.87, 24.36], [-5.07, 0.16, 23.5], [-8.02, 3.54, 22.65], [-5.05, 0.11, 21.1], [-8.71, 7.43, 20.28], [-6.55, 1.81, 21.27]], "largest_force_eV_per_A": 0.071}, "notes_on_the_results": {"warnings": ["The joined cell has rearranged, moving an atom of H in PrH₂ by 1.9 Å, and another search could end elsewhere."]}, "run_times": ["structure search with the learned potential PET-MAD and D3 (132 atoms): 257 s on 16 vCPUs (AMD EPYC).", "r²SCAN+rVV10 relaxation of a slab in our DFT code, 7 runs (60 to 132 atoms): 63 to 268 s each on 16 vCPUs (Intel Xeon).", "r²SCAN+rVV10 single point of a slab in our DFT code, 7 runs (60 to 132 atoms): 53 to 394 s each on 16 vCPUs (Intel Xeon)."]}